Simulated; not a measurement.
{"formula": "FeCr2S4", "space_group": "Fd-3m", "property": "sound speeds, the Debye temperature, and rough estimates of the thermal conductivity", "method": {"name": "Christoffel's equation for sound, starting from the crystal as relaxed in revTPSS", "program": "VASP 6.6.1", "in_general": "The elastic constants, from strained cells in the ground state's own method, give the speeds and the Debye temperature. Cahill's model gives the conductivity of a glass, and Slack's formula a rough one for the crystal, with no scattering calculated and the anharmonicity guessed from Poisson's ratio. In our test on 51 measured crystals, with r²SCAN's elastic constants, Slack's was typically off by a factor of 2.6, either way. The ground state's own program gives the stresses. Our own scripts fit the elastic constants to them, and apply the published formulas.", "caveats": ["The ground state's runs didn't search the filling of the open d or f shell, so a state of lower energy, perhaps with a gap, may have been missed."]}, "structure": {"origin_choice": 2, "cell": {"a": 9.879}, "sites": [["Fe", "8a", 0.125, 0.125, 0.125], ["Cr", "16d", 0.5, 0.5, 0.5], ["S", "32e", 0.2579, 0.2579, 0.2579]], "relaxed_in": "revTPSS", "starting_structure": "a measured one from the Crystallography Open Database"}, "values": {"longitudinal_sound_speed_of_a_polycrystal_in_km/s": null, "shear_sound_speed_of_a_polycrystal_in_km/s": null, "Debye_mean_of_the_sound_speeds_in_km/s": null, "highest_sound_speed_in_any_direction_in_km/s": null, "lowest_sound_speed_in_any_direction_in_km/s": null, "acoustic_impedance_of_a_polycrystal_in_MRayl": null, "Debye_temperature_from_the_elastic_constants_in_K": null, "least_lattice_thermal_conductivity_at_300_K_by_Cahill's_model_in_W/(m_K)": null, "lattice_thermal_conductivity_at_300_K_by_Slack's_formula_in_W/(m_K)": null}, "notes_on_the_results": {"notes": ["Sound, from the elastic constants by VASP's revTPSS: not settled, since a strained cell's calculation failed."]}, "run_times": {"this_calculation": ["The learned potential PET-OMat, finite-difference Hessian to precondition DFT's relaxation, 2 runs (14 atoms): 12 s each on 4 vCPUs (AMD EPYC).", "VASP, revTPSS relaxation in a fixed cell for the elastic constants (14 atoms, 9×9×9 k-mesh, spin-polarised, 4 steps): 81 min on 32 vCPUs (AMD EPYC).", "VASP, revTPSS relaxation in a fixed cell for the elastic constants, unfinished (14 atoms, 9×9×9 k-mesh, spin-polarised): 5.0 h on 32 vCPUs (AMD EPYC).", "Together these used 203 vCPU-hours."]}}